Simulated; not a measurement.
{"formula": "Y3GaS6", "space_group": "Cmc2_1", "property": "point defect", "of": {"defect": "Ga on Y's site", "site": ["Y", "8b", 0.185, 0.4002, 0.0875]}, "method": {"name": "r²SCAN supercell at one k-point, searched from several starting structures in PBEsol, corrected for its size, and set against HSE06's band edges", "program": "VASP 6.6.1, with our DFT code for the band edges and the permittivity, and pydefect 0.10.1 for the correction", "known_error": "This sort of defect wasn't checked systematically, but donors' levels deeper than 0.1 eV were 0.4 eV from measured ones on average, and anion vacancies' 0.6 eV; formation energies were 0.5 eV off for Schottky and Frenkel pairs, nearly all in halides, and a like calculation of neutral oxygen vacancies was 0.8 eV off."}, "notes": ["The remaining notes are on the crystal's structure and ground state.", "The gap in r²SCAN is typically 20 to 30% too narrow, by our tests."], "structure": {"cell": {"a": 10.694, "b": 13.287, "c": 6.451}, "sites": [["Y", "4a", 0, 0.0984, 0], ["Y", "8b", 0.185, 0.4002, 0.0875], ["Ga", "4a", 0, 0.2996, 0.6251], ["S", "4a", 0, 0.2832, 0.2758], ["S", "4a", 0, 0.459, 0.7691], ["S", "8b", 0.1626, 0.03, 0.2928], ["S", "8b", 0.1647, 0.2331, 0.8025]], "relaxed_in": "r²SCAN", "starting_structure": "a calculated one from the Materials Project"}, "values": {"host_band_gap_eV": 3.1, "stable_charges": [2, 0, -1, -2], "transition_levels": [{"charges": "+2/0", "above_valence_band_eV": 1.12, "below_conduction_band_eV": 1.98}, {"charges": "0/-1", "above_valence_band_eV": 2.27, "below_conduction_band_eV": 0.83}, {"charges": "-1/-2", "above_valence_band_eV": 2.34, "below_conduction_band_eV": 0.75}], "formation_energy_with_fermi_level_at_valence_band_top_eV": {"+2": -1.08, "0": 1.16, "-1": 3.43, "-2": 5.77}, "formation_energy_with_fermi_level_in_mid_gap_eV": 1.16, "growth_for_these_energies": {"favours_the_defect": "most", "chemical_potentials_from_elements_at_0_K_eV": {"Ga": -2.03, "Y": -6.05}, "in_equilibrium_with": ["solid Ga₂S₃ from the Materials Project"]}, "opposite_growth": {"chemical_potentials_from_elements_at_0_K_eV": {"Ga": -0.45, "Y": -4.37}, "in_equilibrium_with": ["solid Y₂S₃ (structure by analogy)"], "adds_to_formation_energy_eV": 0.1}, "unpaired_electrons": {"+2": 0, "0": 0, "-1": 1, "-2": 0}, "capture_of_a_carrier": {"charge_before": -1, "captures": "hole", "zero_phonon_line_eV": 2.27, "relaxation_energy_eV": 0.65, "mean_phonon_energy_meV": 27, "huang_rhys_factor": 23.8, "classical_barrier_to_nonradiative_capture_eV": 1.01, "emission_peak_if_radiative_eV": 1.62, "emission_width_at_300_K_eV": 0.45}}, "ground_state": {"method": "r²SCAN", "program": "our DFT code", "energy_above_hull_meV_per_atom": 0, "magnetic_order": "none"}, "notes_on_the_results": {"notes": ["Charges from +2 to −2 were calculated, in a supercell of 60 atoms whose images lie 10.7 Å apart. There, at one mean-value k-point, away from Γ, VASP relaxed 19 defect structures with PBEsol, and then, with r²SCAN, the best at each charge that the defect held. A relaxation stops, often at its first step in the second functional, once it is predicted to gain under 4 meV more in the first or 8 meV in the second, and that gain is counted. One that runs out of steps may have up to 50 meV left. The size correction (after Kumagai and Oba) uses a static permittivity of 12.3 to 13.3 by axis. Of two sites it is on the one that is lowest at a charge of 0, by 0.47 eV in PBEsol. Its other charges were started only there, and on another site its levels may differ.", "Aligned by the mean electrostatic potential, HSE06's valence-band top lies 0.39 eV below r²SCAN's, and its conduction-band bottom 0.19 eV above r²SCAN's, whose gap is 2.52 eV with the supercell's settings. Unless it is said below, a deep level stays put while those edges move, so its depth changes by that edge's shift.", "The level (+2/0) takes more than one electron at once (negative U), and there the charge +1 lies 0.36 eV higher with its hole self-trapped (and its self-interaction taken out).", "At a charge of 0, it has 5 S at 2.31 to 2.65 Å, where Y had 7 S at 2.67 to 2.96 Å (of which 2 S are now 3.56 to 3.76 Å away), and lies 0.6 Å off the site. At a charge of −1, with one unpaired electron and 47% of the atoms' spin on one Ga, it has 5 S at 2.43 to 2.82 Å, where Y had 7 S at 2.67 to 2.96 Å (of which 2 S are now 3.42 to 3.55 Å away), and lies 0.5 Å off the site. At a charge of +2, it has 4 S at 2.26 to 2.30 Å, where Y had 7 S at 2.67 to 2.96 Å (of which 3 S are now 3.38 to 3.84 Å away), and lies 1.0 Å off the site, and one S atom has moved 1.5 Å towards the defect's site, and two S have formed a bond of 2.07 Å. At a charge of −2, it has 7 S at 2.69 to 3.25 Å, where Y had 7 S at 2.67 to 2.96 Å.", "At a charge of −1 the defect can capture a hole from the valence-band top, which frees 2.27 eV. The atoms then move, by 3.7 amu^½ Å in mass-weighted distance, and give 0.65 eV to phonons, so the emission peaks at 1.62 eV. Of that relaxation, 0.14 eV is the correction for the cell's size, mostly for the ions' polarisation beyond it. The motion and its forces are only those within the cell. By the forces that set off that motion, the phonons' mean energy is 27 meV, and so the Huang–Rhys factor is 24. That makes the band 0.31 eV wide at half its height in the cold, and 0.45 eV at 300 K. The two states' parabolas cross 1.0 eV up, which is the classical barrier to capture without light. Any error in HSE06's gap passes into these energies. Stiff modes rule the phonons' mean energy, so the Huang–Rhys factor is a lower bound. The hole is taken from its band's edge, though by this method it first traps itself in this crystal, by perhaps 0.28 eV, which would lower the zero-phonon line by as much. In our tests in GaN, this method's emission peaks were 0.15 to 0.9 eV too low.", "With the Fermi level at the valence-band top, the formation energy is 0.40 eV at a charge of +1. By these runs that charge is never stable.", "With the Fermi level less than 0.54 eV above the valence-band top, or less than 0.21 eV below the conduction-band bottom, its energy is below zero, so it would form until it had pushed the Fermi level back.", "The charge −1 is stable by only 0.04 eV, which is within this method's error, so it may not be stable at all. An electron that might trap itself beside it wasn't sought. This Ga has no valence electron left to give once the defect's charge is 0, so at +2 the further holes are on the host's atoms. Only the nearest neighbours are listed, so longer bonds may be left out. HSE06 often makes so wide a gap too narrow, by a few tenths of an eV or, in the widest, by over 2 eV, so levels may lie further from one edge or both than is given, and one just inside the true gap may be missed. The edges' error also passes into the formation energies of charged states, and of those with a shallow or localised carrier."]}, "run_times": {"this_property": ["Our DFT code, r²SCAN single point (20 atoms, 24 k-points): 18 s on 4 vCPUs (AMD EPYC).", "Our DFT code, HSE06 single point with band energies (20 atoms, 36 k-points, bands at 3 k-points): 2.4 min on 32 vCPUs (AMD EPYC).", "Our DFT code, r²SCAN single point with band energies (20 atoms, 54 k-points, bands at 4 k-points): 39 s on 4 vCPUs (AMD EPYC).", "Our DFT code, r²SCAN DFPT Γ-point phonons, permittivity and Born charges with their ground state (20 atoms, 48 k-points, further k-points of its own for the field's response): 91 s on 16 vCPUs (AMD EPYC).", "pydefect, finite-size charge corrections, 27 runs: 2 to 7 s each on 4 vCPUs, summing to 74 s.", "Its runs, timed or not, include those on the perfect crystal, and any on an element, but not those behind its hull of competing phases."]}}